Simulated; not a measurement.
{"formula": "BiRuSbO6", "space_group": "P-31c", "property": "Mössbauer parameters", "of": {"nucleus": "99Ru"}, "method": {"name": "r²SCAN", "program": "dft", "known_error": "In our tests its isomer shifts missed 11 measured ones by 0.06 mm/s on average, of a range of 1.9."}, "notes": ["The parameters are for atoms at rest. Velocities are for the γ ray of 89.4 keV. The coupling is eQVzz, for the excited level's tabulated quadrupole moment Q of +231 mb (Stone, IAEA, INDC(NDS)-0833, 2021).", "The hyperfine field rests on the calculated magnetic order, leaves out its orbital and dipolar parts, which can be as large, and isn't given as a value. In our tests on two oxides, with parallel spins, it was 0.9 and 2.9 times the measured one.", "The isomer shift is against Ru metal, from the density at the nucleus by a straight line that is fitted to the measured shifts of 11 sites. Four of those are complex ions, which we calculated in salts of our own choice. We haven't compared this nucleus's calculated couplings with measured ones.", "Spin–orbit coupling is left out, which can move the gradients at and beside Bi and Sb. In our tests it moved some heavy elements' by next to nothing, and Bi's in Bi₂Se₃ by over half.", "The gradients are those of the magnetic state, whose order, uneven filling of the orbitals or slight distortion can give a site a gradient or an asymmetry that the structure's symmetry forbids.", "The gradient at Ru depends on how its open d shell is filled, which spin–orbit coupling, left out here, can change. In our tests on four salts of Fe with nearly degenerate d orbitals, the splittings were mostly 1.6 to 3 times too large.", "The remaining notes are on the crystal's structure and ground state.", "The ground state's two gaps alone don't show whether spin–orbit coupling has inverted the bands.", "With spin–orbit coupling a gap in r²SCAN is usually too narrow, unless the bands are inverted, so it needn't be nearer the real one than the gap without.", "The magnetic orders were compared without spin–orbit coupling, which is strong on Ru, and can change which is lowest.", "r²SCAN can choose the wrong magnetic order, or give one to a crystal that really has none."], "caution": "The crystal's structure or ground state is in some doubt; see the notes after the results.", "structure": {"cell": {"a": 5.279, "c": 9.874}, "sites": [["Bi", "2b", 0, 0, 0], ["Ru", "2c", "1/3", "2/3", 0.25], ["Sb", "2d", "2/3", "1/3", 0.25], ["O", "12i", 0.0002, 0.3682, 0.1401]], "relaxed_in": "r²SCAN", "starting_structure": "a calculated one from the Alexandria database"}, "values": {"sites": {"Ru": {"isomer_shift_mm_per_s": -0.26, "quadrupole_coupling_mm_per_s": -1.43, "Vzz_1e21_V_per_m2": -18.5, "asymmetry": 0, "Vzz_axis": "along c", "contact_hyperfine_field_T": null}}}, "ground_state": {"method": "r²SCAN", "program": "dft", "energy_above_hull_meV_per_atom": 69, "magnetic_order": "antiferromagnetic"}, "notes_on_the_results": {"notes": ["At Ru the calculation gives a contact hyperfine field of size 35.4 T.", "By Löwdin's projections, Ru's d orbitals hold 6.17 electrons, and dxy + dx²−y² − (dxz + dyz)/2 − dz² is −0.53, with z along the axis of Vzz. These counts move charge from anions to cations, so they compare only between sites with like neighbours, and to about 0.03 electron. A positive imbalance makes Vzz more positive, but uneven p orbitals, which aren't counted, often outweigh it.", "The remaining notes are on the crystal's structure and ground state.", "Without a U, the gap in r²SCAN of a compound with moments on an open d shell can be several times too narrow."]}, "run_times": {"this_property": ["r²SCAN single point with electric field gradients (18 atoms, 196 k-points, spin-polarised): 22 s on 16 vCPUs (AMD EPYC).", "r²SCAN single point (18 atoms, 196 k-points, spin-polarised): 29 s on 16 vCPUs (AMD EPYC).", "Together these used 14 vCPU-minutes."]}}